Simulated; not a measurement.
{"formula": "Mn2ZnC", "space_group": "P6_3/mmc", "property": "magnetic moments under pressure", "method": {"name": "r²SCAN, from cells of slightly less and more volume with the shape and atoms relaxed, at 0 K", "program": "dft", "known_error": "In our tests of r²SCAN on three strongly magnetic metals, the net moment's fall with pressure was within 12% of the measured one in two of them, but three times too small in YFe₂, and in 29 crystals whose d ln m/d ln V was 1 or more, another meta-GGA found no magnetic order in half, and typically differed by a factor of two in the rest."}, "notes": ["r²SCAN can give V, Cr or Mn moments that are too large, or that the real metal lacks, and may then make it far too soft. In one test, on ten metals in which a third or more of the atoms were of those elements and had at least 1 μB, three bulk moduli were 24 to 43% below the measured ones, and the rest within 18%.", "The remaining notes are on the crystal's structure and ground state.", "r²SCAN can give a metal moments that are too large, or that the real one lacks, and can choose the wrong order."], "caution": "The crystal's structure or ground state is in some doubt; see the notes after the results.", "structure": {"cell": {"a": 2.872, "c": 12.804}, "sites": [["Mn", "4f", "1/3", "2/3", 0.5842], ["Zn", "2c", "1/3", "2/3", 0.25], ["C", "2a", 0, 0, 0]], "relaxed_in": "r²SCAN", "starting_structure": "a calculated one, made by putting other elements into a structure from the Materials Project or the Crystallography Open Database and relaxing it with the learned potential PET-OMat"}, "values": {"log_moment_slope_with_log_volume": 0.65, "hydrostatic_bulk_modulus_GPa": 141}, "ground_state": {"method": "r²SCAN", "program": "dft", "energy_above_hull_meV_per_atom": 20, "magnetic_order": "antiferromagnetic", "kind_of_order_is_decided_in_this_method": false}, "notes_on_the_results": {"notes": ["With 2% less and more volume (steps of 0.02 in ln V), and the shape and atoms relaxed, in the same magnetic order, the pressure changes by +2.96 and −2.67 GPa, which is a bulk modulus of 141 GPa. Each 1% of volume changes a by 0.32% and c by 0.36%.", "The integral of the spin density's size, which is 1.57 μB per atom, changes by −1.30% when squeezed and by +1.31% when stretched, so d ln m/d ln V is 0.65.", "The remaining notes are on the crystal's structure and ground state.", "The magnetic order is undecided, since the lowest states are too close to rank with confidence."]}, "run_times": {"this_property": ["r²SCAN relaxation in a fixed cell, 5 runs (8 atoms, 1,156 k-points, spin-polarised): from 11 s (1 step) to 22 s (3 steps) on 16 vCPUs (AMD EPYC), summing to 77 s."]}}